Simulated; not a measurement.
{"formula": "Mg8Ga2Sn", "space_group": "C2/m", "property": "electric field gradients and quadrupole couplings", "method": {"name": "r²SCAN", "program": "dft", "known_error": "In our tests on 74 crystals, 83 quadrupole couplings of various elements lay typically 10% from the measured ones, and within 25% four times in five, though small ones can be far off."}, "notes": ["The gradients are for atoms at rest. Vzz is the tensor's principal value of largest size. A coupling is the size of eQVzz/h, for the isotope's tabulated quadrupole moment Q (Stone, IAEA, INDC(NDS)-0833, 2021). A site's number counts its element's sites in the structure's order.", "Spin–orbit coupling is left out, which can move the gradients at and beside Sn. In our tests it moved some heavy elements' by next to nothing, and Bi's in Bi₂Se₃ by over half."], "caution": "Some of these results are doubtful; see the notes after them.", "values": {"sites": {"Mg1": {"Vzz_1e21_V_per_m2": 0.98, "asymmetry": 0.62, "isotope": "25Mg", "quadrupole_coupling_size_MHz": 4.71, "highest_NQR_line_MHz": 1.33}, "Mg2": {"Vzz_1e21_V_per_m2": -0.41, "asymmetry": 0.86, "isotope": "25Mg", "quadrupole_coupling_size_MHz": 1.96, "highest_NQR_line_MHz": 0.532}, "Mg3": {"Vzz_1e21_V_per_m2": -0.98, "asymmetry": 0.35, "isotope": "25Mg", "quadrupole_coupling_size_MHz": 4.74, "highest_NQR_line_MHz": 1.39}, "Mg4": {"Vzz_1e21_V_per_m2": 0.78, "asymmetry": 0.41, "isotope": "25Mg", "quadrupole_coupling_size_MHz": 3.76, "highest_NQR_line_MHz": 1.09}, "Ga": {"Vzz_1e21_V_per_m2": 2.33, "asymmetry": 0.96, "Vzz_axis": "at 40° to its shortest bond (to Mg)", "isotope": "69Ga", "quadrupole_coupling_size_MHz": 9.63, "highest_NQR_line_MHz": 5.5}, "Sn": {"Vzz_1e21_V_per_m2": 5.04, "asymmetry": 0.33}}}, "structure": {"cell": {"a": 16.205, "b": 4.551, "c": 6.966, "beta": 114.25}, "sites": [["Mg", "4i", 0.0953, 0, 0.4676], ["Mg", "4i", 0.1744, 0, 0.9377], ["Mg", "4i", 0.3114, 0, 0.7174], ["Mg", "4i", 0.4704, 0, 0.2421], ["Ga", "4i", 0.3172, 0, 0.3238], ["Sn", "2a", 0, 0, 0]], "relaxed_in": "r²SCAN", "starting_structure": "a calculated one from the Alexandria database"}, "ground_state": {"method": "r²SCAN", "program": "dft", "energy_above_hull_meV_per_atom": 52, "magnetic_order": "none"}, "notes_on_the_results": {"notes": ["At Ga, a coarser mesh of k-points changes the gradient by 6%.", "By Löwdin's projections, Ga's p orbital along the axis of Vzz holds 1.29 electrons, and the two across it 1.34 each on average. These counts move charge from anions to cations, so they compare only between sites with like neighbours, and to about 0.03 electron. In our tests an imbalance of under 0.2 electron followed the gradient poorly.", "At Mg1, Mg2, Mg3, Mg4 and Sn, a coarser mesh of k-points may change the gradient by up to a quarter, or by 0.04 × 10²¹ V/m² where it is small.", "Where the asymmetry is near 1, Vzz's sign and axis say little."]}, "run_times": {"this_property": ["r²SCAN single point with electric field gradients, 2 runs (11 atoms): 11 s (384 k-points) and 22 s (972 k-points) on 16 vCPUs (AMD EPYC).", "r²SCAN single point (11 atoms, 384 k-points): 12 s on 16 vCPUs (AMD EPYC).", "Together these used 12 vCPU-minutes."]}}